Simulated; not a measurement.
{"formula": "K2Ge(IO3)6", "space_group": "R-3", "property": "point defect", "of": {"defect": "Ga on Ge's site"}, "method": {"name": "HSE06 supercell at one k-point, with the atoms held where r²SCAN left them after a search in PBEsol, and corrected for its size", "program": "VASP 6.6.1, with our DFT code for the band gap and the permittivities, and pydefect 0.10.1 for the correction", "known_error": "Only two deep acceptors' levels were checked, which were 0.06 and 0.13 eV deeper than measured; it binds localised holes less deeply than our study in r²SCAN, by up to 2 eV in the widest gaps."}, "notes": ["Charges from +3 to −1 were calculated, in a supercell of 54 atoms whose images lie 10.0 Å apart. There, at one mean-value k-point, away from Γ, VASP relaxed 16 defect structures with PBEsol, and then, with r²SCAN, the best at each charge that the defect held. A relaxation stops, often at its first step in the second functional, once it is predicted to gain under 4 meV more in the first or 8 meV in the second, and that gain is counted. One that runs out of steps may have up to 50 meV left. The size correction (after Kumagai and Oba) uses a static permittivity of 11.4 to 13.1 by axis.", "Each charge's spin was chosen at a k-point that splits degenerate levels, and in PBEsol unless another came close there, so a higher one may be the true one. Only the nearest neighbours are listed, so longer bonds may be left out.", "The remaining notes are on the crystal's structure and ground state.", "The gap in r²SCAN is typically 20 to 30% too narrow, by our tests."], "caution": "Some of these results are doubtful; see the notes after them.", "values": {"host_band_gap_eV": 4.53, "stable_charges": [3, -1], "transition_levels": [{"charges": "+3/-1", "above_valence_band_eV": 0.88, "below_conduction_band_eV": 3.65}]}, "structure": {"cell": {"a": 11.167, "c": 11.394}, "sites": [["K", "6c", 0, 0, 0.3244], ["Ge", "3a", 0, 0, 0], ["I", "18f", 0.0208, 0.4104, 0.7742], ["O", "18f", 0.0532, 0.5716, 0.3611], ["O", "18f", 0.0641, 0.5362, 0.1205], ["O", "18f", 0.0794, 0.1556, 0.1013]], "relaxed_in": "r²SCAN", "starting_structure": "a measured one from the Crystallography Open Database"}, "ground_state": {"method": "r²SCAN", "program": "our DFT code", "energy_above_hull_meV_per_atom": 0, "magnetic_order": "none"}, "notes_on_the_results": {"notes": ["VASP then ran HSE06 on five of the defect's structures and on the perfect cell, with the atoms held. Those are the states that were stable in r²SCAN or might become so, and the hybrid hasn't tested any other charge. The valence-band top is the perfect cell's highest level, moved by r²SCAN's step from its k-point to the true top, and the gap of 4.5 eV is HSE06's by our DFT code. These values leave out spin–orbit coupling, which narrows the ground state's gap by 0.05 eV.", "As the Fermi level rises through the gap, the defect's charge goes from +3 to −1. (+3/−1) lies 0.88 eV above the valence-band top and 3.65 eV below the conduction-band bottom. It takes more than one electron at once (negative U), and there the charge +2 lies 0.36 eV higher, +1 lies 0.93 eV higher and 0 lies 0.52 eV higher.", "Counting from the valence-band top, the study from r²SCAN's energies, in the same gap, has (+3/0) at 0.81 eV; (0/−1) at 0.87 eV. That study's energy at a charge of 0 isn't plain r²SCAN's, whose self-interaction tends to spread a carrier. The trapped hole's energy is taken from its orbital, as calculated in the same structure without that carrier.", "At a charge of −1, it has 6 O at 1.97 Å, where Ge had 6 O at 1.90 Å. At a charge of +3, with two unpaired electrons and 96% of the atoms' spin on two O, it has 4 O at 1.82 to 1.87 Å, where Ge had 6 O at 1.90 Å (of which 2 O are now 2.78 to 2.84 Å away), and lies 0.8 Å off the site, and one O atom has moved 1.3 Å off its site, and two O have formed a bond of 1.23 Å.", "At a charge of +2, HSE06 leaves a force of 2.2 eV/Å, net of any in the perfect cell, on an atom of a localised state that misses being stable by 0.36 eV, so that state might gain up to some tenths of an eV by relaxing. With self-interaction taken out, the study in r²SCAN traps a hole 0.87 eV from the valence-band top, at a charge of 0. Methods can differ by half an eV or more on such a carrier, even on one structure.", "HSE06 often makes so wide a gap too narrow, by a few tenths of an eV or, in the widest, by over 2 eV, so levels may lie further from one edge or both than is given, and one just inside the true gap may be missed."]}, "run_times": {"this_property": ["Our DFT code, HSE06 single point with band energies (27 atoms, 3×3×3 k-mesh, bands at 2 k-points): 2.0 min on 16 vCPUs (Intel Xeon).", "Our DFT code, r²SCAN single point with band energies (27 atoms, 54 k-points, bands at 4 k-points): 11 s on 16 vCPUs (Intel Xeon).", "Our DFT code, r²SCAN DFPT Γ-point phonons, permittivity and Born charges with their ground state (27 atoms, 3×3×3 k-mesh, further k-points of its own for the field's response): 81 s on 16 vCPUs (Intel Xeon).", "pydefect, finite-size charge corrections, 25 runs: 1 to 3 s each on 4 vCPUs (AMD EPYC), summing to 52 s.", "Its runs, timed or not, include those on the perfect crystal, and the semilocal search for the defect's structures."]}}